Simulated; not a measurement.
{"formula": "LaMgCoAl2", "space_group": "P4/mmm", "property": "optical response and colour of a metal", "method": {"name": "r²SCAN", "program": "dft", "known_error": "In our tests on 21 metals, its reflectance near 633 nm missed the measured one by 4 percentage points in the median, but by 19 to 28 in copper, TiN and AuAl₂, and in an earlier test by 38 in VN."}, "notes": ["The spectrum is that of independent particles, without local fields or spin–orbit coupling. The free electrons' damping isn't calculated, but taken as 0.1 eV. The transitions between bands are smeared by 0.1 eV, and their lifetimes, which would smooth peaks and dips, are left out.", "A reflectance is a flat surface's at normal incidence, and the colour is that of its mirror reflection in daylight. They and ε are means over polarisations. The film is free-standing and has that mean ε, and the sunlight is AM1.5G. The sphere is far smaller than the wavelength, and a value for a range is a mean over photon energy. The dip is the lowest clear local minimum from 390 to 750 nm, and its place is only rough.", "These are the figures of the magnetic order that is given, and can change much with that order. The plasma energy and colour can be far off if the moments are false. r²SCAN misplaces the f levels of La, so the transitions from or to them are unreliable.", "The lowest plasmon is taken as the first energy at which ε₁ rises through zero with an ε₂ under 2, or under 5 if that zero is sharp. The strongest peak of energy loss can lie far higher. Over 8 eV ε₁ often grazes zero, so the plasmon can be many eV wide, and another zero could have counted. Its energy hasn't been tested against measurement.", "The remaining notes are on the crystal's structure and ground state.", "r²SCAN puts the magnetic metals Cr, Fe and Co too low in energy beside many of their compounds, so one that has been made can seem unstable, most of all where that element is among its competing phases."], "caution": "The crystal's structure or ground state is in some doubt; see the notes after the results.", "values": {"unscreened_plasma_energy_of_free_electrons_eV": 2.18, "least_unscreened_plasma_energy_over_polarisations_eV": 1.61, "polarisation_of_plasmon_and_onset": "across c", "lowest_plasmon_eV": 13.38, "interband_onset_eV": null, "reflectance_percent": {"450 nm": 47, "550 nm": 50, "633 nm": 48, "650 nm": 47}, "permittivity_at_633_nm": {"ε1": 11, "ε2": 19}, "dip_in_reflectance": {"wavelength_nm": 700, "reflectance_percent": 46}, "interband_ε2": {"0.5 eV": 26, "0.75 eV": 24, "1 eV": 23, "1.25 eV": 21, "1.5 eV": 19, "2 eV": 20, "3 eV": 17, "5 eV": 7.2}, "colour_CIELAB": {"L*": 76, "a*": -2, "b*": 2, "C*": 3}, "sunlight_absorbed_by_an_opaque_piece_percent": 51, "daylight_through_a_10_nm_film_percent": 22, "width_of_hyperbolic_range_eV": 0.0, "absorption_of_a_small_sphere_in_water_um2_per_um3": {"400 to 700 nm": 12, "700 to 1350 nm": 4.8}, "mean_interband_ε2_from_800_to_2500_nm": 23}, "structure": {"cell": {"a": 4.585, "c": 4.768}, "sites": [["La", "1a", 0, 0, 0], ["Mg", "1c", 0.5, 0.5, 0], ["Co", "1d", 0.5, 0.5, 0.5], ["Al", "2e", 0, 0.5, 0.5]], "relaxed_in": "r²SCAN", "starting_structure": "a calculated one from the Alexandria database"}, "ground_state": {"method": "r²SCAN", "program": "dft", "energy_above_hull_meV_per_atom": 109, "magnetic_order": "antiferromagnetic"}, "notes_on_the_results": {"notes": ["The free electrons' plasma energy is 2.18 eV (2.4 across c and 1.6 along c). The plasmon is given for light polarised across c, where the crystal conducts best. That polarisation's ε₁ first rises through zero at 0.34 eV, but with an ε₂ of 34 that is too damped to count as a plasmon. The lowest zero that is sharp, or has little loss, is the plasmon at 13.38 eV.", "Up to 8 eV, the mean ε₂ of the transitions between bands has local peaks of 28 at 0.6 eV, 20 at 2.2 eV and 8.3 at 5.7 eV. For light polarised across c, the ε₂ of the transitions between bands is already over 1 at 0.3 eV, the lowest energy that is looked at, so no onset is given. A clear window, in which it stays under 1 just above the plasmon, is looked for only where the plasmon lies under 5 eV.", "At 633 nm, depending on the polarisation, it reflects 47% across c and 50% along c, a contrast of 3 points.", "Between 0.5 and 5 eV, a small sphere of it in water absorbs with its most prominent peak at 4.63 eV, where its cross-section for each volume is 80 μm² per μm³ and ε is −2.8 + 6.0i for the polarisation that absorbs most. The sphere's plasmon needs ε₁ near −3.5 and a small ε₂.", "From 3.07 eV to 3.55 eV, ε₁ is negative for one polarisation and positive for another, and that is the widest of several such stretches. But to count as hyperbolic it has to be larger in size than ε₂ in both, and no such range is 0.05 eV wide. Within that stretch it comes nearest at 3.24 eV, where ε is −1.8 + 16i across c and 1.9 + 14i along c.", "The remaining notes are on the crystal's structure and ground state.", "Only some starts reach its moments, and DFT often gives such a metal moments that the real one lacks, so this one's may not be real."]}, "run_times": {"this_property": ["r²SCAN single point with independent-particle optics (10 atoms, 432 k-points, 137 bands, k·p interpolation between the k-points, spin-polarised): 67 s on 16 vCPUs (Intel Xeon)."]}}